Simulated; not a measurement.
{"formula": "CuMg30AlO32", "space_group": "P4/mmm", "property": "electronic permittivity and Born charges", "method": {"name": "HSE06 perturbation theory, with the ions held, on the structure from r²SCAN", "program": "dft", "known_error": "In our tests of HSE06 on 19 crystals without moments, the electronic permittivity was typically 2% from the measured one, and at worst 35% too low."}, "notes": ["The indices and the reflectance, at normal incidence, hold well below the gap and above the vibrations, and the polarisability is by Clausius and Mossotti's relation. A single permittivity is a mean over directions, and the single index and the reflectance follow from the mean electronic permittivity. The principal indices are listed lowest first, and the birefringence is their spread.", "Tensors have x along a and y in the plane of a and b, and a Born tensor is that of the atom at its site's listed position, with a row for each direction of the field. An element's sites are numbered in the structure's order.", "The structure's stability wasn't tested in HSE06.", "The remaining notes are on the crystal's structure and ground state.", "r²SCAN binds monovalent Cu in oxides too weakly against divalent Cu and the metal, by about 0.1 eV for each Cu atom in our test against measurement. So it makes Cu₂O unstable against CuO and Cu, though the real one is stable.", "r²SCAN puts Cu's and Ag's filled d levels too high, so such a compound's gap is typically 0.8 to 1.5 eV too narrow, and can close."], "caution": "The crystal's structure or ground state is in some doubt; see the notes after the results.", "structure": {"cell": {"a": 8.395, "c": 8.43}, "sites": [["Cu", "1a", 0, 0, 0], ["Mg", "1c", 0.5, 0.5, 0], ["Mg", "1d", 0.5, 0.5, 0.5], ["Mg", "2e", 0, 0.5, 0.5], ["Mg", "2f", 0, 0.5, 0], ["Mg", "4j", 0.2481, 0.2481, 0], ["Mg", "4k", 0.2501, 0.2501, 0.5], ["Mg", "8s", 0.2481, 0, 0.2468], ["Mg", "8t", 0.2496, 0.5, 0.2489], ["Al", "1b", 0, 0, 0.5], ["O", "2g", 0, 0, 0.2806], ["O", "2h", 0.5, 0.5, 0.2514], ["O", "4i", 0, 0.5, 0.2539], ["O", "4l", 0.2594, 0, 0], ["O", "4m", 0.2391, 0, 0.5], ["O", "4n", 0.251, 0.5, 0], ["O", "4o", 0.2485, 0.5, 0.5], ["O", "8r", 0.2494, 0.2494, 0.2504]], "relaxed_in": "r²SCAN", "starting_structure": "a calculated one from the Materials Project"}, "values": {"electronic_permittivity": 3.04, "refractive_index": 1.74, "principal_refractive_indices": [1.742, 1.742, 1.743], "birefringence": 0.001, "reflectance_below_the_gap": 0.073, "electronic_polarisability_Å3_per_formula_unit": 57.4, "electronic_permittivity_tensor": [[3.04, 0, 0], [0, 3.04, 0], [0, 0, 3.04]], "born_charges_e": [{"site": "Cu", "mean": 1.15, "tensor": [[1.19, 0, 0], [0, 1.19, 0], [0, 0, 1.07]]}, {"site": "Mg1", "mean": 1.99}, {"site": "Mg2", "mean": 2.0}, {"site": "Mg3", "mean": 2.03, "tensor": [[2.0, 0, 0], [0, 2.1, 0], [0, 0, 2.0]]}, {"site": "Mg4", "mean": 2.01, "tensor": [[1.97, 0, 0], [0, 2.07, 0], [0, 0, 1.99]]}, {"site": "Mg5", "mean": 1.99, "tensor": [[2.01, 0.06, 0], [0.06, 2.01, 0], [0, 0, 1.96]]}, {"site": "Mg6", "mean": 2.0, "tensor": [[1.99, 0.05, 0], [0.05, 1.99, 0], [0, 0, 2.02]]}, {"site": "Mg7", "mean": 2.01, "tensor": [[2.01, 0, 0.02], [0, 1.97, 0], [0.02, 0, 2.04]]}, {"site": "Mg8", "mean": 2.0, "tensor": [[1.99, 0, 0], [0, 2.01, 0], [0, 0, 2.0]]}, {"site": "Al", "mean": 2.97, "tensor": [[2.96, 0, 0], [0, 2.96, 0], [0, 0, 2.98]]}, {"site": "O1", "mean": -2.05, "tensor": [[-1.86, 0, 0], [0, -1.86, 0], [0, 0, -2.43]]}, {"site": "O2", "mean": -2.0, "tensor": [[-2.0, 0, 0], [0, -2.0, 0], [0, 0, -1.99]]}, {"site": "O3", "mean": -2.01, "tensor": [[-1.98, 0, 0], [0, -2.06, 0], [0, 0, -2.0]]}, {"site": "O4", "mean": -1.98, "tensor": [[-2.14, 0, 0], [0, -1.92, 0], [0, 0, -1.88]]}, {"site": "O5", "mean": -2.05, "tensor": [[-2.25, 0, 0], [0, -1.92, 0], [0, 0, -1.98]]}, {"site": "O6", "mean": -2.01, "tensor": [[-2.0, 0, 0], [0, -2.05, 0], [0, 0, -1.98]]}, {"site": "O7", "mean": -2.0, "tensor": [[-1.99, 0, 0], [0, -2.01, 0], [0, 0, -2.01]]}, {"site": "O8", "mean": -1.99, "tensor": [[-1.99, -0.02, -0.01], [-0.02, -1.99, -0.01], [-0.01, -0.01, -1.99]]}]}, "ground_state": {"method": "r²SCAN", "program": "dft", "energy_above_hull_meV_per_atom": 25, "magnetic_order": "none"}, "notes_on_the_results": {"notes": ["The remaining notes are on the crystal's structure and ground state.", "Learned potentials relaxed some other structures of this formula and put them higher, and DFT didn't calculate them, so one may still be lower."]}, "run_times": {"this_property": ["HSE06 single point (64 atoms, 3×3×3 k-mesh): 65 s on 16 vCPUs (AMD EPYC).", "HSE06 DFPT permittivity and Born charges with their ground state (64 atoms, 3×3×3 k-mesh, further k-points of its own for the field's response): 7.1 min on 32 vCPUs (Intel Xeon).", "Together these used 4.1 vCPU-hours."]}}